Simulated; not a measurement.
{"formula": "Ti3Ni2IrGa3", "space_group": "P-62m", "property": "relaxed structure and formation energy", "method": {"name": "r²SCAN", "program": "dft", "known_error": "On magnetic metals in our tests, it missed measured formation enthalpies by 0.08 eV per atom and volumes by 2% on average. Its competing phases and elements may have used any of our builds. Put on one zero, their energies agreed within 0.13 meV per atom in nine of ten, but about one magnetic run in fifty ended in another state."}, "notes": ["A learned potential took the relaxation's first steps, and DFT finished it. No distortion of lower symmetry was looked for, except any that an order of spins or orbitals brings, so the crystal may be unstable against one.", "The values with spin–orbit coupling rest on a further run, with no atom moved and the spins started along c. All the others leave it out.", "The hull is built from a list of measured and predicted phases of these elements, in the same method. Most of those were relaxed by a learned potential and then loosely by DFT, which in a few left the potential's cell as it was.", "In our tests the cohesive energies of 22 transition metals missed by 0.4 eV per atom on average, and a compound carries its elements' errors in proportion.", "The states at the Fermi level are averaged over about 0.1 eV.", "Our list of phases has no other structure of this formula, so none was compared."], "caution": "Some of these results are doubtful; see the notes after them.", "values": {"formation_energy_eV_per_atom": -0.621, "energy_above_hull_meV_per_atom": 72, "cohesive_energy_eV_per_atom": 4.95, "band_gap_eV": 0.0, "states_at_fermi_level_per_eV_per_atom": 0.4, "unenhanced_sommerfeld_coefficient_mJ_per_K2_per_mol_of_atoms": 0.94, "density_g_per_cm3": 8.65, "volume_Å3_per_atom": 14.13, "magnetic_order": "ferromagnetic", "kind_of_order_is_decided_in_this_method": true, "net_moment_μB_per_formula_unit": 1.54, "formation_energy_with_spin_orbit_eV_per_atom": -0.618, "band_gap_with_spin_orbit_eV": 0.0, "states_at_fermi_level_with_spin_orbit_per_eV_per_atom": 0.42, "dimensions_of_bonding": 3, "is_polar": false, "nearest_neighbours_Å": {"Ni–Ga": 2.48, "Ir–Ga": 2.58, "Ti–Ni": 2.66}, "neighbours": {"Ti": "4 Ni at 2.66 Å, 1 Ir at 2.66 Å, 6 Ga (2 at 2.71 and 4 at 2.85 Å) and 2 Ti at 2.96 Å", "Ni": "3 Ga at 2.48 Å, 6 Ti at 2.66 Å and 2 Ni at 2.96 Å", "Ir": "6 Ga at 2.58 Å, 3 Ti at 2.66 Å and 2 Ir at 2.96 Å", "Ga": "2 Ni at 2.48 Å, 2 Ir at 2.58 Å, 6 Ti (2 at 2.71 and 4 at 2.85 Å) and 2 Ga at 2.96 Å [anticuboctahedron]"}, "lowest_mixture_of_other_formulas": [{"formula": "TiNiGa", "space_group": "P-62m", "share_of_atoms": 0.5, "formation_energy_eV_per_atom": -0.58, "structure_is_from": "the Materials Project"}, {"formula": "Ti3NiIr2Ga3", "space_group": "P-62m", "share_of_atoms": 0.5, "formation_energy_eV_per_atom": -0.806, "structure_is_from": "OQMD"}], "energy_above_that_mixture_meV_per_atom": 72}, "structure": {"cell": {"a": 7.049, "c": 2.955}, "sites": [["Ti", "3f", 0.3778, 0, 0], ["Ni", "2d", "1/3", "2/3", 0.5], ["Ir", "1a", 0, 0, 0], ["Ga", "3g", 0.7003, 0, 0.5]], "relaxed_in": "r²SCAN", "before_relaxation": {"source": "a calculated one from the Open Quantum Materials Database", "space_group": "P-62m", "cell": {"a": 7.05, "c": 2.998}, "sites": [["Ti", "3f", 0.3781, 0, 0], ["Ni", "2d", "1/3", "2/3", 0.5], ["Ir", "1a", 0, 0, 0], ["Ga", "3g", 0.6997, 0, 0.5]]}}, "notes_on_the_results": {"notes": ["The formation energy is relative to ω-Ti (lower in r²SCAN than its usual form), ferromagnetic fcc Ni, fcc Ir and α-Ga.", "DFT often gives a metal weak moments that the real one lacks, so this one's may not be real."]}, "run_times": {"relaxation_and_ground_state": ["The learned potential PET-OMat, first guess at the structure, which DFT may not use (9 atoms): 7 s on 4 vCPUs (AMD EPYC).", "r²SCAN single point, 9 runs (9 atoms): from 21 s (468 k-points, light settings) to 74 s (833 k-points, spin-polarised) on 4 vCPUs (Intel Xeon), summing to 6.7 min.", "r²SCAN single point, 2 runs (18 atoms, 252 k-points, spin-polarised, light settings): 24 to 43 s each on 16 vCPUs (AMD EPYC).", "r²SCAN relaxation, 2 runs (9 atoms): 14 s (833 k-points, 5 steps) and 58 s (324 k-points, spin-polarised, 6 steps) on 16 vCPUs.", "r²SCAN relaxation (9 atoms, 351 k-points, 6 steps): 44 s on 4 vCPUs (Intel Xeon).", "r²SCAN single point with band energies (9 atoms, 833 k-points, bands at 176 k-points, spin-polarised): 19 s on 16 vCPUs (AMD EPYC).", "r²SCAN single point with density of states (9 atoms, 160 k-points, 1,280-point k-mesh for the density of states, spin-polarised): 21 s on 16 vCPUs (AMD EPYC).", "r²SCAN+SOC single point with density of states (9 atoms, 160 k-points, 1,280-point k-mesh for the density of states): 19 s on 16 vCPUs (AMD EPYC).", "Together these used 83 vCPU-minutes."]}}